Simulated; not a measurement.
{"formula": "Li2Sn3(P2O7)2", "space_group": "P-1", "property": "orbital make-up of the electronic states", "method": {"name": "r²SCAN, with Löwdin's projections of the states", "program": "our DFT code", "known_error": "In our tests on 61 crystals, our DFT code and VASP agreed within 0.05 eV on a centre and 1 point on a share nine times in ten, but another choice of orbitals often changes a share by 10 to 60% of itself, and typically moves a centre by 0.1 eV, or by 0.3 for an early metal's d and 0.7 for a metal's p."}, "notes": ["Our DFT code projects the states on free atoms' orbitals, made orthogonal by Löwdin's method, and our own script averages over energy, so counts and shares are approximate.", "A shell's centre is the mean energy of the middle 80% of its filled states, over all its element's atoms, and its marks are the means around their 10% and 90% points. Its count includes its share of the bonds, so a formally empty shell has one too.", "Energies are from the valence-band top, and states are counted down to −12 eV, or −17 for Sn 5s. A shell may have gaps between its marks, so its centre is a mean and needn't be a level. Weight in a distant band can pull a mark far out, and the centre too.", "The shares of the highest filled and the lowest empty state are means over any states that are degenerate with them. Those within 0.3 eV can differ, since a flatter band nearby can outweigh that state.", "The rest of the states lies in shells that aren't named, such as most elements' outer s, or in no orbital, as between the atoms. Most metals' empty p shells aren't projected on, so their neighbours' counts and shares take in part of that weight.", "These states are calculated without spin–orbit coupling, which would split Sn 5p.", "The remaining notes are on the crystal's structure and ground state.", "The gap in r²SCAN is typically 20 to 30% too narrow, by our tests."], "caution": "Some of these results are doubtful; see the notes after them.", "structure": {"cell": {"a": 6.265, "b": 7.417, "c": 8.149, "alpha": 104.9, "beta": 99.44, "gamma": 112.54}, "sites": [["Li", "2i", 0.2789, 0.9551, 0.6982], ["Sn", "1a", 0, 0, 0], ["Sn", "2i", 0.3329, 0.539, 0.2979], ["P", "2i", 0.0747, 0.2508, 0.6713], ["P", "2i", 0.3476, 0.6889, 0.9378], ["O", "2i", 0.055, 0.0737, 0.7373], ["O", "2i", 0.1591, 0.7831, 0.448], ["O", "2i", 0.1457, 0.4488, 0.8527], ["O", "2i", 0.2431, 0.8201, 0.8739], ["O", "2i", 0.2853, 0.3125, 0.5911], ["O", "2i", 0.3979, 0.7409, 0.1394], ["O", "2i", 0.429, 0.3005, 0.12]], "relaxed_in": "r²SCAN", "starting_structure": "a calculated one from the Materials Project"}, "values": {"filled_shells": {"Sn 5s": {"electrons_per_atom": 1.8, "centre_eV": -3.6, "lower_mark_eV": -8.6, "upper_mark_eV": -0.3}, "Sn 5p": {"electrons_per_atom": 1.0, "centre_eV": -4.36, "lower_mark_eV": -7.8, "upper_mark_eV": -0.8}, "P 3p": {"electrons_per_atom": 1.1, "centre_eV": -6.36, "lower_mark_eV": -10.0, "upper_mark_eV": -3.4}, "O 2p": {"electrons_per_atom": 5.0, "centre_eV": -4.04, "lower_mark_eV": -7.8, "upper_mark_eV": -1.7}}, "shares_within_0.3_eV_of_the_valence_band_top_percent": {"O 2p": 49, "Sn 5s": 42, "Sn 5p": 4, "P 3p": 1, "the rest": 5}, "shares_within_0.3_eV_of_the_conduction_band_bottom_percent": {"Sn 5p": 75, "O 2p": 8, "P 3p": 2, "Sn 5s": 2, "the rest": 13}, "shares_of_the_highest_filled_state_percent": {"O 2p": 49, "Sn 5s": 42, "Sn 5p": 5, "the rest": 3}, "shares_of_the_lowest_empty_state_percent": {"Sn 5p": 77, "O 2p": 6, "P 3p": 3, "Sn 5s": 1, "the rest": 13}}, "ground_state": {"method": "r²SCAN", "program": "our DFT code", "energy_above_hull_meV_per_atom": 63, "magnetic_order": "none"}, "notes_on_the_results": {"notes": ["What a shell has below the lowest energy that is counted, as in the 2s bands of N, O and F, is left out, so its count can be short. That limit may run through a band here, so the marks and centres of P 3p may depend on it.", "The remaining notes are on the crystal's structure and ground state.", "Another structure of this formula, one from the Materials Project in space group P-1 too but with its atoms arranged differently, lies 21 meV per atom below the crystal."]}, "run_times": {"this_property": ["Our DFT code, r²SCAN single point with density of states (23 atoms, 80 k-points, 720-point k-mesh for the density of states): 2.1 min on 16 vCPUs (Intel Xeon)."]}}